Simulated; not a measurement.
{"formula": "BaCaMgIn", "space_group": "F-43m", "property": "optical response and colour of a metal", "method": {"name": "r²SCAN", "program": "dft", "known_error": "In our tests on 21 metals, its reflectance near 633 nm missed the measured one by 4 percentage points in the median, but by 19 to 28 in copper, TiN and AuAl₂, and in an earlier test by 38 in VN."}, "notes": ["The spectrum is that of independent particles, without local fields or spin–orbit coupling. The free electrons' damping isn't calculated, but taken as 0.1 eV. The transitions between bands are smeared by 0.1 eV, and their lifetimes, which would smooth peaks and dips, are left out.", "A reflectance is a flat surface's at normal incidence, and the colour is that of its mirror reflection in daylight. They and ε are means over polarisations. The film is free-standing and has that mean ε, and the sunlight is AM1.5G. The sphere is far smaller than the wavelength, and a value for a range is a mean over photon energy.", "The lowest plasmon is taken as the first energy at which ε₁ rises through zero with an ε₂ under 2, or under 5 if that zero is sharp. The strongest peak of energy loss can lie far higher. Over 8 eV ε₁ often grazes zero, so the plasmon can be many eV wide, and another zero could have counted. Its energy hasn't been tested against measurement."], "values": {"unscreened_plasma_energy_of_free_electrons_eV": 3.77, "lowest_plasmon_eV": 9.4, "interband_onset_eV": null, "reflectance_percent": {"450 nm": 60, "550 nm": 63, "633 nm": 58, "650 nm": 58}, "permittivity_at_633_nm": {"ε1": -5.0, "ε2": 18}, "interband_ε2": {"0.5 eV": 48, "0.75 eV": 28, "1 eV": 24, "1.25 eV": 19, "1.5 eV": 19, "2 eV": 18, "3 eV": 5.2, "5 eV": 3.9}, "plasmonic_quality_−ε1/ε2_at_633_nm": 0.28, "colour_CIELAB": {"L*": 83, "a*": -6, "b*": 1, "C*": 6}, "sunlight_absorbed_by_an_opaque_piece_percent": 40, "daylight_through_a_10_nm_film_percent": 27, "absorption_of_a_small_sphere_in_water_um2_per_um3": {"400 to 700 nm": 28, "700 to 1350 nm": 6.8}, "mean_interband_ε2_from_800_to_2500_nm": 26}, "structure": {"cell": {"a": 8.198}, "sites": [["Ba", "4a", 0, 0, 0], ["Ca", "4b", 0.5, 0.5, 0.5], ["Mg", "4c", 0.25, 0.25, 0.25], ["In", "4d", 0.75, 0.75, 0.75]], "relaxed_in": "r²SCAN", "starting_structure": "a calculated one from the Alexandria database"}, "ground_state": {"method": "r²SCAN", "program": "dft", "energy_above_hull_meV_per_atom": 65, "magnetic_order": "none"}, "notes_on_the_results": {"notes": ["The mean ε₁ first rises through zero at 1.44 eV, but with an ε₂ of 19 that is too damped to count as a plasmon. The lowest zero that is sharp, or has little loss, is the plasmon at 9.40 eV.", "Up to 8 eV, the mean ε₂ of the transitions between bands has local peaks of 48 at 0.5 eV, 7.9 at 3.6 eV, 3.9 at 5.0 eV and 1.8 at 7.1 eV. It is already over 1 at 0.3 eV, the lowest energy that is looked at, so no onset is given. A clear window, in which it stays under 1 just above the plasmon, is looked for only where the plasmon lies under 5 eV.", "Between 0.5 and 5 eV, a small sphere of it in water absorbs with its most prominent peak at 4.48 eV, where its cross-section for each volume is 142 μm² per μm³ and ε is −2.6 + 3.1i. The sphere's plasmon needs ε₁ near −3.5 and a small ε₂."]}, "run_times": {"this_property": ["r²SCAN single point with independent-particle optics (4 atoms, 432 k-points, 70 bands, k·p interpolation between the k-points): 25 s on 4 vCPUs (AMD EPYC)."]}}